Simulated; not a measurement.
{"formula": "CaMgSi", "space_group": "Pnma", "property": "sound speeds, the Debye temperature, and rough estimates of the thermal conductivity", "method": {"name": "Christoffel's equation for sound, starting from the crystal as relaxed in vdW-DF-cx", "program": "VASP 6.6.1", "run_in": "vdW-DF-cx", "by_quantity": ["Debye temperature, longitudinal speed of sound, transverse speed of sound: vdW-DF-cx, from the elastic constants"], "in_general": "The elastic constants, from strained cells in the ground state's own method, give the speeds and the Debye temperature. Cahill's model gives the conductivity of a glass, and Slack's formula a rough one for the crystal, with no scattering calculated and the anharmonicity guessed from Poisson's ratio. In our test on 51 measured crystals, with r²SCAN's elastic constants, Slack's was typically off by a factor of 2.6, either way. The ground state's own program gives the stresses. Our own scripts fit the elastic constants to them, and apply the published formulas."}, "values": {"longitudinal_sound_speed_of_a_polycrystal_in_km/s": 6.91, "shear_sound_speed_of_a_polycrystal_in_km/s": 4.31, "Debye_mean_of_the_sound_speeds_in_km/s": 4.74, "highest_sound_speed_in_any_direction_in_km/s": 7.31, "lowest_sound_speed_in_any_direction_in_km/s": 3.81, "acoustic_impedance_of_a_polycrystal_in_MRayl": 15.7, "Debye_temperature_from_the_elastic_constants_in_K": 500, "least_lattice_thermal_conductivity_at_300_K_by_Cahill's_model_in_W/(m_K)": 0.93, "lattice_thermal_conductivity_at_300_K_by_Slack's_formula_in_W/(m_K)": null}, "structure": {"cell": {"a": 7.41, "b": 4.41, "c": 8.257}, "sites": [["Ca", "4c", 0.0192, 0.25, 0.1808], ["Mg", "4c", 0.1452, 0.25, 0.5636], ["Si", "4c", 0.2686, 0.25, 0.8841]], "relaxed_in": "vdW-DF-cx", "starting_structure": "a measured one from the Crystallography Open Database"}, "notes_on_the_results": {"notes": ["Sound, from the elastic constants by VASP's vdW-DF-cx: in a polycrystal 6.91 km/s lengthwise and 4.31 in shear, from a bulk modulus of 52.3 GPa, a shear modulus of 42.3 GPa and a density of 2.28 g/cm³. Its acoustic impedance is 15.7 MRayl.", "The three waves' speeds in km/s are 6.87, 4.45 and 4.22 along a; 7.05, 4.72 and 4.45 along b; 6.37, 4.72 and 4.22 along c. Over all directions they range from 3.81 to 7.31.", "Debye temperature: 500 K, from a mean speed of 4.74 km/s, which is over the single crystal's directions and weights the slowest waves most.", "Cahill's model gives 0.93 W/(m K) at 300 K for the conductivity that its lattice would have as a glass, which is roughly the least that it could have.", "In vdW-DF-cx it is a metal, whose electrons carry and scatter heat, so Slack's estimate is left out."]}, "run_times": {"this_calculation": ["The learned potential PET-OMat, finite-difference Hessian to precondition DFT's relaxation, 6 runs (12 atoms): 8 to 9 s each on 4 vCPUs (Intel Xeon), summing to 52 s.", "VASP, vdW-DF-cx relaxation in a fixed cell for the elastic constants, 6 runs (12 atoms, 728 k-points, 3 steps): 19 to 25 min each on 16 vCPUs, summing to 2.1 h.", "Together these used 34 vCPU-hours."]}}